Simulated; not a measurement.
{"compound": "C4H16B2N2", "formula": "C4H16B2N2", "g_per_mol": 113.8, "smiles": "C[N+]1(C)[BH2-][N+](C)(C)[BH2-]1", "crystal": "The start is a measured structure (at 103 K, Cory A. Jaska et al., 2003, doi:10.1021/ja030160l; COD 4114004). As it's used here, it's in P-1 and is made of molecules, with 1 C4H16B2N2 in a primitive cell.", "method": "Plane-wave PAW DFT in VASP 6.6.1, at 520 eV, without spin–orbit coupling. rev-vdW-DF2 relaxed the crystal, with its cell and in its starting symmetry unless a mode at Γ proved clearly unstable, and the free molecule. r²SCAN-D4, r²SCAN+rVV10 and, in all but the dearest crystals, PBE0-D4 are single points on those structures. The compound is taken to stay this crystal and to evaporate whole: melting, other crystal forms, the loss of a ligand and decomposition weren't calculated, so a value doesn't show that it can be sublimed. Each molecule is in a cube that keeps it over 9 Å from its images, with a dipole correction. The crystal's k-mesh is 3×3×3 for its energies, in a primitive cell of 5.7×6.0×6.2 Å. PBE0's exact exchange is cut off at 7 Å in both phases. No larger or smaller molecule was tried in the vapour. Every method shares rev-vdW-DF2's harmonic vibrations. The crystal has no thermal expansion or disorder, which overstates the entropy of sublimation and the pressure. The gas is ideal, with one conformer and any mirror image. Above its melting point the real pressure is the liquid's, which is lower. The vibrations come from finite differences, of 0.015 Å in the gas and 0.015 Å in the crystal, in a cell of 144 atoms at one k-point, with Phonopy and no dipole–dipole correction. Imaginary modes count as real, and none as under 8 cm⁻¹. By our own approximation, each group that can turn has a weak further spring, so that its entropy tends to a free rotor's and doesn't grow without limit.", "known_errors": ["In a check against measurements, rev-vdW-DF2 met our marks for enthalpies and temperatures, but missed our mark for changes between like compounds. They're mostly halides, carbonyls, cyclopentadienyls and β-diketonates, with no amide or alkoxide. Some vibrations, single points and gases' shapes were redone after its first scores.", "On 69 measured crystals the enthalpy's mean error was 13% in rev-vdW-DF2, 13% in r²SCAN-D4, 19% in r²SCAN+rVV10 and 11% in PBE0-D4, with biases of +8%, +3%, +17% and +3%. Part of that is the measurements', as two of one compound differ by 13% on average, in the 39 that have several. In rev-vdW-DF2 the change between 92 like pairs was off by 14 kJ/mol (81% of its mean size), with the right sign in 40 of the 53 changes of 10 kJ/mol or more.", "On 29, the kelvins at which a measured pressure is reached were off by 8%, 12%, 8% and 12%, in that order of methods, and the pressures by a mean 1.0, 1.6, 1.0 and 1.7 powers of ten. For the 16 metal-organics, hypothetical packings included, log10 of the calculated pressure over the measured one averaged +1.2, +1.9, +0.1 and +2.4, and 9 M(acac)3's entropies of sublimation were 12 to 20% too high, which r²SCAN+rVV10's high enthalpies offset.", "Hypothetical packings were off by 24% in 25 enthalpies and 15% in 6 temperatures, in rev-vdW-DF2. The worst temperature, ZrBr4's, was off by -44%.", "A second DFT program, our DFT code, repeated 44 early crystals' static energies on the same structures. It differed by a mean 1.5% in r²SCAN+rVV10, but was always lower in rev-vdW-DF2: by 4 to 7% for compounds with carbon, and by up to 18% for halides.", "In small crystals, 680 eV (six tested) or finer grids (five) moved the static energies by 0.6% at most. Another 3 Å on the least vacuum and the mesh's least repeat (eleven) moved them by up to 0.3%, or 2% in SbI3. A larger cell for the vibrations moved six crystals' entropies by up to 1.6%, and their lowest optical modes by up to 7%, but in 39 whose first cell had forces of over 0.04 eV/Å it moved the entropy by up to 6%, and in 17 of those a low mode by 10 to 58%. ", "For a random 30 early molecules of over 35 atoms, a longer search of the gas's shapes, from another seed, gained at most 0.6 kJ/mol (0.3% of the static energy). "], "spin": {"net_unpaired_electrons": "0", "about": "No other spin of the crystal's own molecule was calculated."}, "sublimation": [{"change": "C4H16B2N2, crystal → C4H16B2N2, gas", "static_energy_kJ_per_mol": {"rev-vdW-DF2": 73.4, "r²SCAN-D4": 65.5, "r²SCAN+rVV10": 74.1, "PBE0-D4": 62.6, "range": "11.5 kJ/mol, 17% of their mean size"}, "enthalpy_at_298_K_kJ_per_mol": {"rev-vdW-DF2": 68.4, "r²SCAN-D4": 60.4, "r²SCAN+rVV10": 69.0, "PBE0-D4": 57.5, "range": "11.5 kJ/mol, 18% of their mean size"}, "entropy_at_298_K_and_1_bar_J_per_mol_K": 182, "zero_point_change_kJ_per_mol": -3.5}], "vapour_pressure_over_the_crystal": {"°C": [-25, 25, 75], "log10_Pa": {"r²SCAN-D4": [1.8, 3.9, 5.4], "r²SCAN+rVV10": [2.4, 4.1], "PBE0-D4": [2.4, 4.4, 5.9]}, "K_at_which_it_is_133_Pa_(1_Torr)": {"rev-vdW-DF2": 289, "r²SCAN-D4": 255, "r²SCAN+rVV10": 292, "PBE0-D4": 243, "range": "49 K, 18% of their mean size"}}, "parts_of_the_first_static_energy_kJ_per_mol": {"parting_the_rigid_molecules_in_rev-vdW-DF2": 74.3, "their_relaxing_in_the_gas_in_rev-vdW-DF2": -0.9, "the_D4_term_of_r²SCAN-D4": 37.1, "the_D4_term_of_PBE0-D4": 59.2}, "in_rev-vdW-DF2": {"mean_bonds_Å": {"measured": {"B–N": 1.596}, "relaxed_crystal": {"B–N": 1.606}, "gas": {"B–N": 1.609}}, "crystal": {"density_g_per_cm3": 0.995, "short_contacts_between_molecules_Å": {"B···H": 2.87, "H···H": 2.41, "C···H": 3.09}, "lowest_optical_modes_at_Γ_cm-1": "58 62 70 102 220 251 265 290 298 317 324 362", "space_group": "P-1", "hall_symbol": "-P 1", "cell_Å_and_degrees": [5.738, 5.951, 6.186, 80.491, 81.169, 66.353], "fractional_sites": "N 0.4749 0.1423 0.8418; C 0.6857 0.1671 0.6820; C 0.2279 0.3275 0.7717; B 0.4857 0.8657 0.9052; H 0.2833 0.8529 0.8872; H 0.6704 0.7178 0.8096; H 0.6608 0.1391 0.5165; H 0.8691 0.0289 0.7331; H 0.6861 0.3530 0.6767; H 0.2230 0.5150 0.7690; H 0.0708 0.3065 0.8874; H 0.2032 0.3009 0.6054"}, "gas": {"C4H16B2N2": {"search": "The learned potential OrbMol-v2 relaxed 16 shaken starts, with any groups turned, and no other isomer tried. DFT relaxed the shape that it has in the crystal's start, and the potential's lowest. They ended within 0.3 kJ/mol.", "dipole_D": 0.52, "symmetry_within_0.3_Å": {"symmetry_number": 2}, "lowest_modes_cm-1": "58 191 207 228 231 253 313 319 333 366 413 419", "structure_Å": "N 0.760 0.472 -0.751; N -0.747 -0.515 0.736; C 1.691 -0.111 -1.737; C 0.874 1.945 -0.784; C -1.558 0.352 1.615; C -1.083 -1.928 1.000; B -0.748 -0.083 -0.814; B 0.824 -0.170 0.722; H -1.557 0.789 -1.055; H -0.818 -1.057 -1.531; H 1.486 -1.185 0.720; H 1.131 0.641 1.572; H 1.444 0.249 -2.749; H 1.608 -1.203 -1.714; H 2.727 0.178 -1.495; H 1.902 2.250 -0.531; H 0.186 2.387 -0.055; H 0.616 2.321 -1.787; H -2.630 0.195 1.415; H -1.344 0.124 2.671; H -1.316 1.404 1.426; H -0.869 -2.177 2.052; H -2.152 -2.106 0.798; H -0.483 -2.572 0.349"}}}, "run_times": ["r²SCAN single point on a molecule, to choose its spin, in VASP (24 atoms): 41 s on 16 vCPUs (Intel Xeon).", "rev-vdW-DF2 relaxation of a crystal and its cell in VASP (24 atoms): 87 s on 16 vCPUs (Intel Xeon).", "rev-vdW-DF2 force constants of a crystal by finite differences in VASP (144 atoms): 2,202 s on 16 vCPUs (AMD EPYC).", "phonons and free energies from the force constants, in Phonopy (24 atoms): 4 s on 4 vCPUs (AMD EPYC).", "single points on a crystal, up to r²SCAN+rVV10, in VASP (24 atoms): 87 s on 16 vCPUs (AMD EPYC).", "single points on a crystal, up to PBE0, in VASP (24 atoms): 463 s on 16 vCPUs (AMD EPYC).", "rev-vdW-DF2 single point on a molecule in its crystal's shape, in VASP (24 atoms): 66 s on 16 vCPUs (Intel Xeon).", "a search of a molecule's shapes, with the learned potential OrbMol-v2 (24 atoms): 23 s on 8 vCPUs (AMD EPYC).", "rev-vdW-DF2 relaxation of a molecule in VASP, 2 runs (24 atoms): 134 to 284 s each on 16 vCPUs (AMD EPYC).", "rev-vdW-DF2 force constants of a molecule by finite differences in VASP (24 atoms): 1,715 s on 16 vCPUs (Intel Xeon).", "single points on a molecule, up to r²SCAN+rVV10, in VASP (24 atoms): 185 s on 16 vCPUs (Intel Xeon).", "single points on a molecule, up to PBE0, in VASP (24 atoms): 132 s on 16 vCPUs (AMD EPYC)."]}